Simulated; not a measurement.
{"property": "capture of carriers at a defect's level", "host": "In₀.₅Ga₀.₅As, with In and Ga in alternate (001) planes (the real alloy is mostly random)", "formula": "InGaAs2", "space_group": "P-4m2", "defect": "a vacancy of In", "symbol": "v_In", "level": "(-1/-2)", "series": ["Capture at the levels of v_In in In₀.₅Ga₀.₅As, with In and Ga in alternate (001) planes (the real alloy is mostly random)", "Capture at the (-1/-2) level of v_In in In₀.₅Ga₀.₅As, with In and Ga in alternate (001) planes (the real alloy is mostly random), alone and with a neighbouring defect", "Capture at the (-1/-2) level of defects on a site of In in In₀.₅Ga₀.₅As, with In and Ga in alternate (001) planes (the real alloy is mostly random)", "Capture at the (-1/-2) level of a vacancy on a cation's site, in several hosts"], "method": "Every value is calculated by DFT, and not measured, in our plane-wave PAW DFT code. Each is under its method's name: the screened hybrid HSE06; DD-r²SCAN, which is r²SCAN with a share of 1/ε∞ = 0.086 of unscreened exact exchange; the middle-range hybrid HISS; or plain r²SCAN, whose gap is too narrow. The cell has 216 sites, on r²SCAN's lattice, with one mean-value k-point and smooth cutoffs centred on 300 eV (HSE06 and HISS) and 360 eV (DD-r²SCAN and r²SCAN). The defect's runs and the band edges take large frozen cores for As. Each charge's start came from a search of many sites, shapes and spins in r²SCAN and HSE06, on an earlier build. HSE06 relaxed those starts. To find two states that a downhill path joins, one charge's structure is then given the other charge and relaxed. Each method relaxed both states at those spins, and followed each along the line through the minima, with closed shells kept unpolarised. Lower electronic states were searched for at both minima's structures, and not at the other points. The points take a looser SCF tolerance than the default, which moved a test's energy by under 0.2 meV. Where the carrier leaves its orbital on the defect, the difference of the two curves is extended as a straight line. Levels have Kumagai and Oba's correction (Phys. Rev. B 89, 195205), and count from that method's own band edges. The ions beyond the cell are added, as a second vibration that a point charge displaces, to the relaxation energies, Huang–Rhys factors, light, barriers and cross-sections. Cross-sections follow Alkauskas, Yan and Van de Walle (Phys. Rev. B 90, 075202), on each method's anharmonic curves. All take HSE06's electron–phonon coupling with the bands within 26 meV of the edge, uncorrected for the cell's charge, and a point charge's Sommerfeld factor at HSE06's harmonic mean mass. That analysis is by our own code. There is no spin–orbit coupling, dispersion term, vibrational entropy or narrowing of the gap by vibrations.", "lab_check": {"result": "This kind missed most of the marks that were set before it was compared with measurements. Only its levels passed. The figures are HSE06's, mostly for Si, Ge and GaN, and no gate oxide or silicon nitride was checked.", "levels": "Passed in HSE06 and DD-r²SCAN, and missed in the other two. 55 of 57 were found, and missed by 0.13 eV on average (10% of the gap), and by up to 0.67. DD-r²SCAN's missed by 0.13, HISS's by 0.18 and r²SCAN's by 0.28. Differences within a host missed by 0.14 eV, which is 90% of their mean size, though those over 0.2 eV had the right sign in 93% of pairs. The only three in oxides (Ga₂O₃ and ZnO) were all about 0.4 eV too shallow (34 to 71% of their depth). HSE06's gaps of GaN and AlN are 8% too narrow, and the other hybrids' 5 to 16% too wide. Oxides' gaps may be further off.", "relaxation_energies": "Missed. 20 were too large by 0.17 eV on average (53% of the measured mean), as an offset and not a factor, and the other hybrids' were larger still. In GaN about 0.07 eV of that comes from how the measured ones are defined. Changes within a host were good to 28%, and those over 0.1 eV had the right sign in 96% of pairs. Ten phonon energies were 37% too low, largely as they leave out the ions beyond the cell.", "light": "Missed. All 16 energies were too low, by 0.45 eV on average (17%; DD-r²SCAN's missed by 12% and HISS's by 11%) and by up to 1.3 in ZnO, though changes over 0.2 eV within a host all had the right sign. Ten widths in GaN were within 11% on average, but their order was unreliable.", "cross_sections": "Missed badly. 30 of 44 got a value. The 16 that release under three times their relaxation energy were off by a median factor of 10, and by up to 10⁵. The other 14 were off by a median factor of about 6,000, and by up to 10¹⁰ or more, nearly all too low, as were all 7 at attractive centres.", "barriers": "Missed. The cross-sections' own had a value for only 11, which missed by 0.02 eV on average, or as much as their size. Of the 16 classical barriers on the curves, 8 were under 0.1 eV, and the rest were 0.12 to 2.3 eV. So a high barrier or a small cross-section here doesn't show that the real capture is slow."}, "known_error": "A random sample, of 69 levels of 25 defects, was repeated in HSE06 in a cell about twice as large, at one k-point. In gaps over 2 eV the levels moved by 0.3% of the gap on average, the relaxation energies by 1.5% of their mean and the barriers by 5% of theirs. In narrower gaps those were 1.3%, 7% and 27%, the last mostly in a few cases. Cross-sections typically moved under twofold, but at worst by over 10⁵ (in Ge). By the later, fuller set of those repeats, about one in nine distances between the minima, and one in seven Huang–Rhys factors, moved by 10% or more. Searching 26 crossings in all coordinates changed their barriers by about 20% of their mean, and lowered 5 by over 0.1 eV. In a small cell, VASP's HSE06 repeated 172 sums of the two relaxation energies to 0.3% of their mean in the wider gaps, and to 0.5% in the narrower. In one more it ended in another electronic state, and was 55% higher. A barrier that rests on an extended curve is rough. Searching 61 defects again, with three times the random moves, found a lower state at 7 of their 183 stable charges (4%).", "definitions": "Q is the mass-weighted distance along the straight line from the higher charge's minimum (x = 0) to the lower's (x = 1). A charge's relaxation energy is its energy at the other's structure above its own minimum. Its phonon energy is from the cell's curvature along Q about that minimum, and its Huang–Rhys factor counts the phonons in its relaxation. A barrier on the curves is the least classical energy at which the two states meet, with the carrier at its band's edge. Tunnelling or a crossing off the line can make a real activation energy far lower, and a repulsive centre's field adds to it. Marcus's is (released − λ)²/4λ, for the mean relaxation energy λ, where the two are within twofold. A capture is inverted if it releases more than the final charge's relaxation energy. Light's energies are vertical ones, between the level and that band's edge. They're given where they lie in the gap and both charges keep the carrier on the defect, and don't show that it glows. A width is at half height, for a Gaussian. It takes one vibration along the line for all those in the cell, and so is narrower than they would give wherever soft and stiff ones both take part. A cross-section is for direct capture by many phonons alone, into one final structure, and is the coefficient over √(3kT/m), with the density-of-states mass. It leaves out capture through excited or hydrogen-like states, other vibrations, Auger capture and light, so a real one can be far larger. The carrier is taken to be in its band, though many oxides trap holes by themselves. A host's atom between the sites, with an empty site beside it, has sometimes just swung aside by about 1 Å, with its bonds whole. A small v is a vacancy.", "notes_with_values_in_HSE06_unless_they_name_another_method": ["Some of these results are doubtful; see the notes after them."], "band_gap_eV": {"HSE06": 0.63, "DD-r²SCAN": 0.65, "HISS": 0.95, "r²SCAN": 0.3}, "level_above_valence_band_eV": {"HSE06": 0.49, "DD-r²SCAN": 0.51, "HISS": 0.65, "r²SCAN": 0.36}, "distance_between_the_minima_u½Å": {"HSE06": 3.31, "DD-r²SCAN": 3.14, "HISS": 4.25, "r²SCAN": 2.82}, "longest_move_of_an_atom_Å": {"HSE06": 0.11, "DD-r²SCAN": 0.1, "HISS": 0.31, "r²SCAN": 0.09}, "part_of_each_relaxation_energy_from_ions_beyond_the_cell_eV": 0.02, "states": [{"charge": -1, "net_spin_μB": 2, "structure_in_HSE06": "A 4-fold site of In is empty.", "relaxation_is_a_rough_one_from_an_extended_curve_in": "r²SCAN", "relaxation_energy_eV": {"HSE06": 0.14, "DD-r²SCAN": 0.13, "HISS": 0.2, "r²SCAN": 0.1}, "phonon_energy_meV": {"HSE06": 10, "DD-r²SCAN": 10, "HISS": 11, "r²SCAN": 10}, "Huang_Rhys_factor": {"HSE06": 13.0, "DD-r²SCAN": 12.0, "HISS": 18.0, "r²SCAN": 8.8}}, {"charge": -2, "net_spin_μB": 1, "structure_in_HSE06": "A 4-fold site of In is empty.", "relaxation_energy_eV": {"HSE06": 0.17, "DD-r²SCAN": 0.16, "HISS": 0.34, "r²SCAN": 0.09}, "phonon_energy_meV": {"HSE06": 11, "DD-r²SCAN": 11, "HISS": 12, "r²SCAN": 11}, "Huang_Rhys_factor": {"HSE06": 15.0, "DD-r²SCAN": 14.0, "HISS": 27.0, "r²SCAN": 7.0}}], "electron_capture": {"reaction": "v_In(-1) + e⁻ → v_In(-2)", "centre": "repulsive", "energy_released_eV": {"HSE06": 0.14, "DD-r²SCAN": 0.14, "HISS": 0.29, "r²SCAN": -0.06}, "barrier_rests_on_an_extended_curve_in": "r²SCAN", "barrier_on_the_curves_eV": {"HSE06": 0.0, "DD-r²SCAN": 0.0, "HISS": 0.0, "r²SCAN": 0.06}, "Marcus's_barrier_eV": {"HSE06": 0.0, "DD-r²SCAN": 0.0, "HISS": 0.0, "r²SCAN": 0.06}, "absorbed_light_that_frees_the_carrier_eV": {"HSE06": 0.28, "DD-r²SCAN": 0.27, "HISS": 0.49}, "doubts_on_the_cross_section": "The coupling along the line is very weak, as it is where symmetry forbids it, so other vibrations, or a band just past the edge, may carry the capture.", "direct_multiphonon_cross_section_at_300_K_cm²": {"HSE06": 2.4e-22, "DD-r²SCAN": 2.2e-22}, "its_range_among_the_hybrids_in_decades": 0.0, "in_HSE06": {"coupling_eV_per_u½Å": 0.0, "coupling_taken_at": "v_In(-2)", "Sommerfeld_factor_at_300_K": 0.34, "coefficient_at_300_K_cm³_per_s": 1.4e-14, "cross_section_cm²": {"150 K": 3e-22, "450 K": 2e-22}, "its_activation_energy_near_300_K_eV": -0.01}}, "hole_capture": {"reaction": "v_In(-2) + h⁺ → v_In(-1)", "centre": "attractive", "energy_released_eV": {"HSE06": 0.49, "DD-r²SCAN": 0.51, "HISS": 0.65, "r²SCAN": 0.36}, "barrier_rests_on_an_extended_curve_in": "HSE06, DD-r²SCAN, HISS and r²SCAN", "barrier_on_the_curves_eV": {"HSE06": 0.27, "DD-r²SCAN": 0.37, "HISS": "0.3 to 0.6, by where the extension begins", "r²SCAN": 0.2}, "Marcus's_barrier_eV": {"HSE06": 0.18, "DD-r²SCAN": 0.24, "HISS": 0.14, "r²SCAN": 0.19}, "emitted_light_eV": {"HSE06": 0.34, "DD-r²SCAN": 0.38, "HISS": 0.46}, "its_width_at_0_K_eV": {"HSE06": 0.09, "DD-r²SCAN": 0.09, "HISS": 0.09}, "doubts_on_the_cross_section": "In HSE06 the capture releases over three times its relaxation energy, where one vibration gives far too little, and other routes usually take over. An attractive centre often captures much faster through its hydrogen-like states.", "direct_multiphonon_cross_section_at_300_K_cm²": {"HSE06": 2.6e-16, "DD-r²SCAN": 1.6e-17, "r²SCAN": 2.1e-15}, "its_range_among_the_hybrids_in_decades": 1.2, "in_HSE06": {"coupling_eV_per_u½Å": 0.02, "coupling_taken_at": "v_In(-1)", "Sommerfeld_factor_at_300_K": 6.9, "coefficient_at_300_K_cm³_per_s": 4.5e-09, "cross_section_cm²": {"150 K": 5e-18, "450 K": 1.9e-15}, "its_activation_energy_near_300_K_eV": 0.14}}, "agreement_between_methods": {"the_level_lies": {"in the gap's upper half": "HSE06, DD-r²SCAN and HISS", "outside the gap": "r²SCAN"}, "the_lower_barrier_on_the_curves_is": {"the electron's": "HSE06, DD-r²SCAN and r²SCAN"}, "the_electron's_capture_is": {"not inverted": "HSE06, DD-r²SCAN, HISS and r²SCAN"}, "the_hole's_capture_is": {"inverted": "HSE06, DD-r²SCAN, HISS and r²SCAN"}, "range_of_λ_among_the_hybrids_as_percent_of_its_mean": 66}, "atoms_in_HSE06": {"orbital_that_takes_the_carrier": "By Löwdin's projections at x = 0.5 and one k-point, which can make like atoms differ, it has 24% on As3 (mostly p) and 23% on As2 (mostly p), and 15% on the half of the atoms that is furthest from the defect.", "bonds_and_near_distances_that_change_most_Å_from_-1_to_-2": ["As1–As3 3.824 → 3.732", "As2–As1 3.822 → 3.732", "As3–As4 4.031 → 3.951", "As3–In2 2.655 → 2.597", "As2–In1 2.655 → 2.597", "Ga2–As5 2.487 → 2.514", "Ga1–As5 2.487 → 2.513", "As6–In1 2.671 → 2.645", "As7–In2 2.671 → 2.645"], "shortest_distances_between_a_vacancy's_neighbours_Å": ["As–As 3.47 → 3.50 (4.15 in the perfect crystal)", "As–As 3.58 → 3.57 (4.15 in the perfect crystal)", "As–As 3.82 → 3.73 (4.34 in the perfect crystal)", "As–As 3.82 → 3.73 (4.34 in the perfect crystal)", "As–As 4.03 → 3.95 (4.34 in the perfect crystal)", "As–As 4.03 → 3.95 (4.34 in the perfect crystal)"], "columns": "atom | place at x = 0, in Å from the defect's middle | move to x = 1, in Å | moments at x = 0 and 1, in μB | Bader charges likewise", "nearest_atoms": ["As1 | 0.00 1.67 1.45 | 0.00 -0.01 -0.01 | 0.08 0.07 | -0.65 -0.63", "As2 | 1.74 -0.01 -1.51 | 0.01 0.00 0.11 | 0.28 0.01 | -0.61 -0.64", "As3 | -1.74 -0.01 -1.51 | -0.01 0.00 0.11 | 0.28 0.01 | -0.61 -0.64", "As4 | 0.00 -1.92 1.59 | 0.00 0.00 0.00 | 0.50 0.51 | -0.57 -0.56", "In1 | 3.94 0.02 -0.03 | 0.06 0.00 -0.08 | 0.04 0.00 | 0.82 0.80", "In2 | -3.94 0.02 -0.03 | -0.06 0.00 -0.08 | 0.04 0.00 | 0.82 0.80", "Ga1 | 2.04 -2.00 -2.95 | 0.04 0.07 0.05 | 0.01 0.00 | 0.79 0.77", "Ga2 | -2.04 -2.00 -2.95 | -0.04 0.07 0.05 | 0.01 0.00 | 0.79 0.77", "As5 | 0.00 -2.09 -4.36 | 0.00 0.02 0.06 | 0.00 0.00 | -0.83 -0.84", "As6 | 6.12 0.00 -1.57 | 0.07 0.00 -0.01 | 0.04 0.00 | -0.81 -0.83", "As7 | -6.12 0.00 -1.57 | -0.07 0.00 -0.01 | 0.04 0.00 | -0.81 -0.83"]}, "curves_in_HSE06": {"columns": "x | Q in u½Å | the cell's energy in eV above its own minimum, of v_In(-1) | of v_In(-2). Brackets mark a point that the curve leaves out, as one charge's electrons are changing their state there or before it, and a dash one that wasn't obtained.", "points": ["-4.32 | -14.30 | 2.554 | –", "-3.14 | -10.37 | 1.389 | –", "-2.06 | -6.82 | 0.603 | –", "-1.03 | -3.41 | 0.149 | (0.331)", "0.00 | 0.00 | 0.000 | 0.150", "0.25 | 0.83 | 0.008 | 0.084", "0.50 | 1.65 | 0.032 | 0.037", "0.75 | 2.48 | 0.071 | 0.009", "1.00 | 3.31 | 0.124 | 0.000", "1.97 | 6.51 | (0.410) | 0.137", "3.03 | 10.01 | (0.898) | 0.592", "4.14 | 13.68 | – | 1.390", "5.33 | 17.64 | – | 2.590"]}, "host_crystal": {"primitive_cell_Å": ["4.1530 0.0000 0.0000", "0.0000 4.1530 0.0000", "0.0000 0.0000 5.9224"], "supercell_matrix": [[3, -3, 0], [3, 3, 0], [0, 0, 3]], "nearest_image_Å": 17.6, "means_over_directions_in_HSE06": {"optical_permittivity": 11.64, "static_permittivity": 14.2, "mean_longitudinal_optical_phonon_meV": 32}, "masses_of_one_band_and_valley_in_HSE06": {"electron": {"density_of_states": 0.037, "harmonic_mean": 0.037}, "hole": {"density_of_states": 0.45, "harmonic_mean": 0.088}}}, "notes_on_the_results": {"notes_with_values_in_HSE06_unless_they_name_another_method": ["In HISS an atom ended over 0.25 Å from its start, so the values are for another structure than HSE06's.", "In r²SCAN the level lies outside the gap, so one of the two charges would give up its carrier to a band.", "In r²SCAN the carrier changes its orbital on the defect between the minima. The curves keep to one orbital, so barriers beyond that change are less sure.", "In this host bonds that should be equal can come out slightly unequal. "]}, "run_times": ["HSE06 relaxation and search for lower electronic states in our DFT code, 3 runs (215 atoms): 33 to 46 s each on one H200.", "HSE06 in our DFT code: both charges' relaxations, the points of both curves, and the searches for lower electronic states (215 atoms): 306 s on one H200.", "HSE06 relaxation of the perfect supercell, and band edges in the primitive cell, in our DFT code (216 atoms): 19 s on one H200.", "HSE06 electron–phonon couplings with the band edges in our DFT code (215 atoms): 248 s on one H200.", "DD-r²SCAN in our DFT code: both charges' relaxations, the points of both curves, and the searches for lower electronic states (215 atoms): 435 s on one H200.", "DD-r²SCAN relaxation of the perfect supercell, and band edges in the primitive cell, in our DFT code (216 atoms): 24 s on one H200.", "HISS in our DFT code: both charges' relaxations, the points of both curves, and the searches for lower electronic states (215 atoms): 371 s on one H200.", "HISS relaxation of the perfect supercell, and band edges in the primitive cell, in our DFT code (216 atoms): 28 s on one H200.", "r²SCAN in our DFT code: both charges' relaxations, the points of both curves, and the searches for lower electronic states (215 atoms): 4,536 s on 32 vCPUs (Intel Xeon).", "r²SCAN relaxation of the perfect supercell, and band edges in the primitive cell, in our DFT code (216 atoms): 65 s on 32 vCPUs (AMD EPYC)."]}